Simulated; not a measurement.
{"title": "Diffusion of Pt through ε-TaN, by Ta vacancies", "series": ["Guests in ε-TaN, on the Ta site", "Pt in conducting nitrides, on a metal's site"], "method": "Plane-wave PAW DFT in our DFT code, in a neutral periodic cell of the ideal crystal, of fixed size, at 0 K, with no zero-point energy or spin–orbit coupling. The learned potentials PET-MAD-S 1.6 and PET-OMat-S 1.0 proposed starting structures, and give none of the values. r²SCAN relaxed them with quicker settings: a 2×2×2 k-mesh, a smearing of 0.2 eV, coarser grids, larger cores for a host's late metals, and plane waves that fade out around 390 eV. r²SCAN's energies are single points at those structures, on a 5×4×4 mesh (interpolated from a coarser one) with that cutoff at 570 eV and a search for lower electronic and magnetic states, and are extrapolated from a smearing of 0.1 eV to none. PBEsol, RPBE and optB86b-vdW gave single points on the coarse mesh, with spin only where r²SCAN has moments and with those structures stretched to each one's own lattice, and take r²SCAN's correction for the mesh. Tantalum has 13 valence electrons.", "search": "As the barrier was high, each potential led a search of its own. In the one that is kept, the potential found 48 forms and tried 248 paths between them. Over both, r²SCAN made 71 relaxations, screened the saddles that could matter by single points, and made 69 climbing-image elastic bands, from bent starts. No saddle's vibrations were calculated. The search allows one vacancy, within 6.1 Å of the guest, and at most one host atom on a wrong site, so it leaves out clusters of vacancies. This is diffusion through the perfect lattice, while in a real film grain boundaries are often much faster.", "definitions": "The migration barrier is the highest saddle of the lowest path found on which the guest can travel without end, over the defect's lowest form. The pair has to travel as a whole, so the vacancy must also get round the guest, or leave it and come back. A binding energy is positive where the two attract. The activation energies are the highest saddle over the lone guest on its site, with and without the cost of making the vacancy, and hold at low temperature while few guests are paired. But where a vacancy costs less than the binding energy, most guests on these sites are paired in equilibrium, so the one with equilibrium vacancies counts from the pair, and equals the migration barrier. Clusters aren't allowed for. A guest that prefers another sort of site has to pay that difference too. A removed host atom goes to a reservoir at either of two limits. Each is where the host meets that pure element (body-centred cubic Ta; N₂ gas) or, if that comes first, where the other element's vacancies cost nothing. Each method has its own limits, which are named as in r²SCAN. These are outer bounds, which ignore antisites, the host's other compounds and any that the guest would form. A relaxation volume is by how much the defect would swell the crystal at a fixed shape (which the bulk modulus also assumes), and directions are on the conventional cell's three axes.", "known_errors": "Against measurements, the main method's activation energies with equilibrium vacancies, taken at a pure element's chemical potential or midway between the two and not at these records' narrower limits, were 51% off on average (2.25 eV, and at worst 101% too high, for Mo in MoSi₂) for 10 cases in TiC, ZrC, NbC, NiAl, MoSi₂, TiSi₂, CoSi₂ and TiN, and 9 were too high. That misses our mark for the values. The other functionals erred alike. The cell's size and the search's limits explain a part. The rest, which wasn't tested, is probably that real samples are off stoichiometry, and diffuse by clusters of defects or along boundaries. So diffusion in a real film may be many decades faster. The barrier wasn't checked apart from the other terms. In tests, a final mesh 1.6 times as dense moved 9 barriers by 0.01 eV on average (0.4% of their size, and 0.03 eV at most), and 21 vacancies' formation energies by 0.03 eV on average (1.4% of their size, and 0.13 eV at most). Cells of twice the size moved 14 barriers by 0.09 eV on average (3.0% of their size, and 0.39 eV at most), and 12 vacancies' formation energies by 0.07 eV on average (2.3% of their size, and 0.29 eV at most). VASP in our DFT code's place moved 7 barriers by 0.01 eV on average (0.3% of their size, and 0.02 eV at most), and 4 vacancies' formation energies by 0.01 eV on average (0.3% of their size, and 0.02 eV at most). The search can miss a lower path or form. Of 53 routes that a test searched again, twice as hard and with other potentials, 4 ended with a saddle or a resting form over 0.1 eV lower, and 2 with one that much higher, by up to 23% of the barrier. Binding energies are less sure in proportion. The denser mesh moved 7 of them by 0.03 eV on average (9% of their size, and 0.06 eV at most), and the larger cells moved 10 by 0.04 eV (10%, and 0.14 eV at most).", "host": {"name": "ε-TaN", "structure": "the hexagonal ε phase", "space_group": "P-62m (189)", "r²SCAN lattice constants, Å": [5.201, 5.201, 2.909], "r²SCAN bulk modulus, GPa": 324, "supercell": "270 sites, at least 14.55 Å from their images", "formation energy, eV per atom": {"r²SCAN": -1.35, "PBEsol": -1.34, "RPBE": -0.98, "optB86b-vdW": -1.34}, "r²SCAN mean Bader charges, e": {"Ta": 1.72, "N": -1.72}, "r²SCAN chemical potentials, in eV from the pure elements'": {"Ta-rich": {"Ta": 0.0, "N": -2.7}, "N-rich": {"Ta": -2.7, "N": 0.0}}}, "values": {"migration barrier, eV": {"r²SCAN": 3.6, "PBEsol": 3.66, "RPBE": 3.34, "optB86b-vdW": 3.57}, "vacancy's formation energy, eV": {"against pure Ta": {"r²SCAN": 2.78, "PBEsol": 2.95, "RPBE": 2.15, "optB86b-vdW": 2.82}, "Ta-rich": {"r²SCAN": 2.78, "PBEsol": 2.95, "RPBE": 2.15, "optB86b-vdW": 2.82}, "N-rich": {"r²SCAN": 0.08, "PBEsol": 0.26, "RPBE": 0.19, "optB86b-vdW": 0.14}}, "activation energy with equilibrium vacancies, eV": {"Ta-rich": {"r²SCAN": 6.27, "PBEsol": 6.63, "RPBE": 5.51, "optB86b-vdW": 6.36}, "N-rich": {"r²SCAN": 3.6, "PBEsol": 3.94, "RPBE": 3.54, "optB86b-vdW": 3.68}}, "binding energy of the lowest pair, eV": {"r²SCAN": 0.1, "PBEsol": -0.02, "RPBE": -0.02, "optB86b-vdW": 0.03}, "activation energy at a fixed concentration of vacancies, eV": {"r²SCAN": 3.49, "PBEsol": 3.68, "RPBE": 3.36, "optB86b-vdW": 3.54}, "the path's highest hop that moves the guest": {"in which": "an atom of Ta moves 2.68 Å and the guest moves 1.08 Å", "its top over the lowest pair, eV": {"r²SCAN": 3.56, "PBEsol": 3.66, "RPBE": 3.18, "optB86b-vdW": 3.57}}, "directions": "That barrier is for travel along [0 0 1] or any equivalent. A vacancy that goes further than 6.1 Å from the guest wasn't tried, and might open more directions at that barrier.", "migration barrier in all three dimensions (an upper bound), eV": {"r²SCAN": 5.36, "PBEsol": 5.43, "RPBE": 5.05, "optB86b-vdW": 5.32}, "agreement": "r²SCAN, PBEsol, RPBE and optB86b-vdW put the migration barrier from 3.34 to 3.66 eV, a spread of 9% of r²SCAN's value."}, "rates": {"about": "Each is log₁₀ of a rate in s⁻¹, as ν exp(−E/kT) with that functional's energy. ν is 4.3 THz, the frequency in a sine-shaped well of the limiting hop's r²SCAN height, length and mass. That leaves out the entropy and the number of equivalent hops, which can add two or more decades, and an error of 0.1 eV is 0.75 decades at 400 °C.", "one pair's passages over the highest saddle": {"100 °C": {"r²SCAN": -36.0, "PBEsol": -36.8, "RPBE": -32.5, "optB86b-vdW": -35.5}, "400 °C": {"r²SCAN": -14.3, "PBEsol": -14.8, "RPBE": -12.4, "optB86b-vdW": -14.1}, "800 °C": {"r²SCAN": -4.3, "PBEsol": -4.6, "RPBE": -3.0, "optB86b-vdW": -4.1}}}, "the lowest form, in r²SCAN": {"form": "The guest is on a site of Ta, 0.54 Å from its centre. Empty site: Ta (3.1 Å from the guest).", "guest's nearest atoms' distances, Å": {"N": [2.13, 2.15, 2.22], "Ta": [2.5]}, "guest's Bader charge, e": -0.27, "guest's Bader volume, Å³": 19.1, "guest's moment, μB": 0.0, "relaxation volume, Å³": -2.4, "atoms around the guest (x y z from it, Å)": "N 2.06 0.00 0.56; N -1.09 -1.76 0.60; N -1.08 1.85 0.58; Ta -0.03 -0.03 -2.50; Ta -2.51 -1.52 -0.89; Ta 2.51 -1.54 -0.89; Ta 2.58 1.49 -0.90; N 2.02 0.00 -2.39; Ta -0.03 3.02 -0.89; N -1.03 1.77 -2.39; Ta -2.61 1.52 -0.89; N -1.08 -1.72 -2.45; N 1.62 -2.69 0.60; N 1.56 2.75 0.55; N -3.17 0.03 0.54; Ta -0.02 0.02 3.47"}, "the highest saddle, in r²SCAN": {"on a hop in which": "an atom of Ta moves 2.19 Å", "that atom's nearest atoms' distances, Å": {"N": [1.95, 2.2, 2.24, 2.36]}, "guest's nearest atoms' distances, Å": {"N": [2.02, 2.04], "Ta": [2.55]}, "guest's Bader charge, e": -0.49, "guest's Bader volume, Å³": 18.6, "guest's moment, μB": 0.0, "relaxation volume, Å³": 0.4, "atoms around the guest (x y z from it, Å)": "N -0.55 -1.93 -0.22; N -0.54 1.95 -0.22; Ta 1.29 0.65 -2.10; N 2.65 0.01 -0.44; N -2.72 0.00 -0.22; Ta 0.50 -0.01 2.72; Ta -2.11 1.52 1.23; Ta -2.11 -1.52 1.23; Ta -2.06 1.52 -1.66; Ta -2.05 -1.52 -1.68; N -0.50 1.77 2.68; N -0.50 -1.78 2.67; Ta 0.53 -3.04 1.22; Ta 0.50 3.07 1.24; N 2.01 2.78 -0.19; N 2.09 -2.73 -0.26; N -0.41 1.71 -3.01"}, "path": {"about": "Energies here are r²SCAN's with the quicker settings, over form A, which is the lowest with the final ones. These hops can be repeated without end, and each round advances the guest by 2.91 Å along [0 0 1] on average.", "forms": {"A": {"energy, eV": 0.0, "form": "The guest is on a site of Ta, 0.54 Å from its centre. Empty site: Ta (3.1 Å from the guest)."}, "B": {"energy, eV": 0.25, "form": "The guest is on a site of Ta, 0.54 Å from its centre. Empty site: Ta (3.5 Å from the guest)."}, "C": {"energy, eV": 2.91, "form": "The guest is on a site of Ta, 0.57 Å from its centre. Empty or shared sites: Ta (2.9 Å from the guest), Ta (3.8 Å from the guest). An atom of Ta (2.5 Å from the guest) lies off the sites, 1.96 Å from an atom of N."}, "D": {"energy, eV": 0.33, "form": "The guest is on a site of Ta, 0.57 Å from its centre. Empty site: Ta (3.5 Å from the guest)."}, "E": {"energy, eV": 0.15, "form": "The guest lies off the sites, 0.8 Å from the nearest. Empty sites: Ta (0.8 Å from the guest), Ta (2.1 Å from the guest)."}}, "hops": [{"from": "A", "to": "A", "in which": "an atom of Ta moves 2.68 Å and the guest moves 1.08 Å", "top, eV": 3.57}, {"from": "A", "to": "B", "in which": "the guest moves 1.07 Å", "top, eV": 0.31}, {"from": "B", "to": "C", "in which": "an atom of Ta moves 2.19 Å", "top, eV": 3.51}, {"from": "C", "to": "D", "in which": "an atom of Ta moves 1.46 Å", "top, eV": 3.06}, {"from": "D", "to": "E", "in which": "the guest moves 1.37 Å", "top, eV": 0.64}, {"from": "E", "to": "E", "in which": "the guest moves 1.31 Å", "top, eV": 0.93}, {"from": "E", "to": "D", "in which": "the guest moves 1.37 Å", "top, eV": 0.64}, {"from": "D", "to": "C", "in which": "an atom of Ta moves 1.46 Å", "top, eV": 3.06}, {"from": "C", "to": "B", "in which": "an atom of Ta moves 2.19 Å", "top, eV": 3.51}, {"from": "B", "to": "A", "in which": "the guest moves 1.07 Å", "top, eV": 0.31}]}, "run_times": ["r²SCAN relaxation of the perfect supercell, in our DFT code (270 atoms): 568 s on 16 vCPUs (AMD EPYC).", "r²SCAN single points at the full cutoff, on the fine mesh with a search for lower electronic states, and on the coarse mesh, in our DFT code, 7 runs (269 to 270 atoms): 78 to 139 s each on one H100.", "single points in PBEsol, RPBE, optB86b-vdW, in our DFT code, 3 runs (269 to 270 atoms): 798 to 3,895 s each on 16 vCPUs (Intel Xeon).", "relaxations of a reference crystal or molecule in each functional, in our DFT code, 8 runs (1 to 6 atoms): 7 to 68 s each on 8 vCPUs (AMD EPYC, Intel Xeon).", "a search for forms and paths with the learned potential PET-OMat-S 1.0, which only proposes structures (269 atoms): 6,299 s on 8 vCPUs (AMD EPYC).", "a stretch of the search for the lowest path, which is many r²SCAN relaxations and elastic bands, in our DFT code, 7 runs (269 atoms): 2,774 to 9,807 s each on 16 vCPUs (AMD EPYC, Intel Xeon).", "a stretch of the search for the lowest path, which is many r²SCAN relaxations and elastic bands, in our DFT code, 4 runs (269 atoms): 232 to 2,733 s each on one H100.", "a search for forms and paths with the learned potential PET-MAD-S 1.6, which only proposes structures (269 atoms): 4,689 s on 16 vCPUs (Intel Xeon).", "single points in PBEsol, RPBE, optB86b-vdW, in our DFT code (269 atoms): 151 s on one H100.", "a search for single sites' forms with the learned potential PET-OMat-S 1.0, which only proposes structures, 2 runs (269 to 270 atoms): 498 to 2,452 s each on 4 vCPUs (AMD EPYC, Intel Xeon).", "r²SCAN relaxations of one site, in our DFT code, 2 runs (269 to 270 atoms): 1,953 to 6,329 s each on 8 vCPUs (AMD EPYC, Intel Xeon)."]}